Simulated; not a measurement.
{"title": "Mg (adatom) + In (top layer) → Mg (top layer) + In (adatom), on InAs(110), with its path", "sort": "an adatom's exchange into the top layer", "process": "epitaxy on InAs from the vapour, or its doping, pretreatment or contamination", "equation": "Mg (adatom) + In (top layer) → Mg (top layer) + In (adatom)", "surface": "InAs(110): unreconstructed, and the face of cleavage rather than the usual one of growth. It is clean. Before the step it holds one adatom, in the lowest place that was found outside the top layer. The displaced atom ends wherever the lowest path that was found leaves it, which needn't be its own lowest place.", "series": [{"series": "an adatom's exchange into the top layer, as the dopant changes (its sublattice: cation sites; crystal: InAs; face: (110); cover: none)", "what_changes": "the dopant", "here": "Mg"}, {"series": "an adatom's exchange into the top layer, as the crystal changes (dopant: Mg; its sublattice: cation sites; face: (110); cover: none)", "what_changes": "the crystal", "here": "InAs"}], "method": {"slab": "The slab has 5 atomic layers, and was built at the bulk's r²SCAN+rVV10 lattice constants. Its lowest layer is held, as is the underside's ending of H. The top's reconstruction and cover were chosen, and weren't tested against others. For this record DFT relaxed all but the 24 held atoms of the slab's 73 (In₃₀MgAs₃₀H₁₂), in a periodic cell of 12.90 by 12.17 Å at 90° (1.57 nm²) that is 25 Å high.", "dft": "Plane-wave PAW DFT in our DFT code, with a cutoff of 510 eV (around which the plane waves fade out), a 2×2 mesh of k-points shifted from Γ by 0.5 and 0.5 of a step, Gaussian smearing of 0.02 eV and a dipole correction. Structures were converged on r²SCAN+rVV10's own forces, to 0.03 eV/Å unless a doubt says otherwise, by our optimiser, in which a learned potential only chooses the next point. Each energy is then a single point with a search for lower electronic states, magnetic ones included. The values in HSE06-D3(BJ), rev-vdW-DF2 and RPBE are such single points on r²SCAN+rVV10's structures, and not those methods' own minima or saddles. RPBE has no dispersion term, so can put a state that dispersion binds, as it does a large adsorbed molecule, far too high. The values on a finer k-mesh are single points on the same structures. VASP 6.6.1 repeated r²SCAN+rVV10's single points, with its own PAW datasets and a cutoff of 600 eV.", "search": "Paths were searched with the potential PET-MAD (PET-MAD-S 1.6, learned from r²SCAN without spin), with D3(BJ) added. It relaxed 30 chains of images to 6 given ends, and found 30 paths, repeats included. 3 of the lowest paths were then tried in DFT. The record gives one that runs downhill from the gas if there is one, and otherwise the lowest, preferring those without side reactions. Each saddle has a negative curvature in DFT, and was followed down on both sides. A lower path, or another reaction altogether, may exist.", "zero_point_terms": "They are harmonic, from the vibrations of 7 atoms at and around the reacting bonds, with all the others held. Each is for r²SCAN+rVV10's own states, and needn't suit a method whose value is between others.", "warnings": "The optimiser's points go through the program's interface for dynamics, which can warn of a trajectory's energy whenever the search jumps to an unrelated structure. A real change of electronic state at a given structure shows against its single point, and is then listed as a doubt."}, "known_errors": ["This sort of step hasn't been checked against measurements. Where 17 of our saddles' energies from the gas were set against experiments, mostly for small molecules on silicon and metals, r²SCAN+rVV10 was off by 0.38 eV on average (70% of their mean size), and too low in 16. On the same structures the error was 0.30 eV (55%) in rev-vdW-DF2, 0.28 eV (51%) in RPBE.", "In 94 random steps of this kind, a second search with two to four times the tries found a path more than 0.1 eV lower, or one with no barrier, in 6, where barriers averaged 1.0 eV. Six slower ones hadn't ended, and neither search can find a mechanism that wasn't among its routes.", "On our structures, mostly of non-metals, VASP's single points repeated 133 of r²SCAN+rVV10's barriers to 0.008 eV on average (1% of their mean size), and 159 reaction energies to 0.012 eV (1%). A finer k-mesh moved such values by under 0.01 eV on average (under 1%), and by 0.17 eV at most.", "Energies are electronic ones, extrapolated to no smearing, with no zero-point, thermal or entropy terms and no spin–orbit coupling. They hold for this slab and coverage, and the slab's size wasn't varied for this case."], "reacting_bonds": {"site_and_mechanism": "the Mg adatom takes a top In atom's place, and pushes it out onto the surface"}, "outcome": "Two saddles were found on the path.", "values": [{"quantity": "barrier", "definition": "The energy of saddle 1 less that of the surface before the step. It's the path's largest rise from a minimum to a later saddle.", "eV": {"r²SCAN+rVV10": 0.97, "HSE06-D3(BJ)": 0.98, "rev-vdW-DF2": 0.88, "RPBE": 0.88, "r²SCAN+rVV10 on a finer k-mesh": 0.97, "r²SCAN+rVV10 in VASP": 0.98}, "agreement": "The slab's 3 methods with dispersion span 0.10 eV, or 10% of r²SCAN+rVV10's value.", "zero_point_term_to_add_eV": {"r²SCAN+rVV10": -0.01}}, {"quantity": "reverse barrier", "definition": "The energy of saddle 1 less that of the path's end. It's the largest such rise on the way back from the path's end.", "eV": {"r²SCAN+rVV10": 1.68, "HSE06-D3(BJ)": 1.74, "rev-vdW-DF2": 1.54, "RPBE": 1.39, "r²SCAN+rVV10 on a finer k-mesh": 1.67, "r²SCAN+rVV10 in VASP": 1.69}, "agreement": "The slab's 3 methods with dispersion span 0.20 eV, or 12% of r²SCAN+rVV10's value.", "zero_point_term_to_add_eV": {"r²SCAN+rVV10": -0.01}}, {"quantity": "reaction energy", "definition": "The energy of the path's end less that of the surface before the step. It's negative where the step releases energy. The product is the minimum in which this path ends, and may not be the lowest.", "eV": {"r²SCAN+rVV10": -0.71, "HSE06-D3(BJ)": -0.76, "rev-vdW-DF2": -0.66, "RPBE": -0.51, "r²SCAN+rVV10 on a finer k-mesh": -0.7, "r²SCAN+rVV10 in VASP": -0.71}, "agreement": "The slab's 3 methods with dispersion agree on the sign, and span 0.10 eV, or 14% of r²SCAN+rVV10's value. RPBE, without dispersion, has the same sign as r²SCAN+rVV10.", "zero_point_term_to_add_eV": {"r²SCAN+rVV10": 0.0}}], "rate_constants": {"about": "log₁₀ of rates in s⁻¹ over one saddle at one site, by harmonic transition-state theory. Each takes its method's energies, and r²SCAN+rVV10's quantum vibrations of the atoms that the zero-point terms cover, with those under 50 cm⁻¹ raised to that. The spread is that of the methods with dispersion. It isn't the whole error, since tunnelling, other paths, anharmonic motion and the other atoms' entropy are left out. None is given where a barrier is too low for the theory, or from a molecule that the method binds by under 3kT. They haven't been checked against measurements, and aren't rates of growth or etching.", "tables": [{"of": "From the surface before the step over saddle 1.", "rates": [{"celsius": 400, "log10_per_second": {"r²SCAN+rVV10": 5.4, "HSE06-D3(BJ)": 5.3, "rev-vdW-DF2": 6.0, "RPBE": 6.1}, "spread_in_decades": 0.7}, {"celsius": 550, "log10_per_second": {"r²SCAN+rVV10": 6.7, "HSE06-D3(BJ)": 6.6, "rev-vdW-DF2": 7.2, "RPBE": 7.3}, "spread_in_decades": 0.6}, {"celsius": 700, "log10_per_second": {"r²SCAN+rVV10": 7.6, "HSE06-D3(BJ)": 7.5, "rev-vdW-DF2": 8.1, "RPBE": 8.1}, "spread_in_decades": 0.6}]}, {"of": "Backwards from the path's end over saddle 1.", "rates": [{"celsius": 400, "log10_per_second": {"r²SCAN+rVV10": 0.3, "HSE06-D3(BJ)": -0.2, "rev-vdW-DF2": 1.4, "RPBE": 2.5}, "spread_in_decades": 1.6}, {"celsius": 550, "log10_per_second": {"r²SCAN+rVV10": 2.6, "HSE06-D3(BJ)": 2.2, "rev-vdW-DF2": 3.5, "RPBE": 4.4}, "spread_in_decades": 1.3}, {"celsius": 700, "log10_per_second": {"r²SCAN+rVV10": 4.2, "HSE06-D3(BJ)": 3.9, "rev-vdW-DF2": 4.9, "RPBE": 5.7}, "spread_in_decades": 1.0}]}]}, "states": {"about": "All of these are r²SCAN+rVV10's, unless a key names another method. An atom's number is its place in the cell, and a bonded neighbour is any atom within about 1.3 times the sum of the covalent radii, which at a saddle can be a mere contact. Energies count from the surface before the step, with any arriving gas far away. An imaginary wavenumber is from DFT's curvature along a direction that the optimiser's model gave, so its size is a lower limit. A slab's gap and edges are those of the whole thin slab at its k-points, surface states and underside included, so they aren't the material's own. Those points omit Γ, so they can overstate even the slab's gap, and serve only to compare states. The dipole is the whole cell's, and is positive where its positive end is on top.", "in_order": [{"state": "the surface before the step", "is": "a minimum", "energy_eV": 0.0, "bonded_neighbours_Å": {"In9": "As5 2.69, As6 2.73, As21 2.89, In17 2.87", "Mg73": "As5 2.52, As11 2.58, As21 2.92, In23 3.10"}, "bader_charges_e": {"In9": 0.55, "Mg73": 1.55}, "gap_eV": {"r²SCAN+rVV10": 1.4, "HSE06-D3(BJ)": 1.71}, "band_edges_from_the_vacuum_eV": {"r²SCAN+rVV10": {"highest_filled": -5.18, "lowest_empty": -3.78}, "HSE06-D3(BJ)": {"highest_filled": -5.31, "lowest_empty": -3.59}}, "dipole_e_Å": 0.1}, {"state": "the path's start", "is": "a minimum", "energy_eV": 0.0}, {"state": "saddle 1", "is": "a saddle", "energy_eV": 0.97, "imaginary_wavenumber_per_cm": 80, "bonded_neighbours_Å": {"In9": "As5 2.58, As6 2.87, In17 2.78, Mg73 2.91", "Mg73": "As21 2.54, As5 2.63, As6 3.25, In9 2.91"}, "bader_charges_e": {"In9": 0.35, "Mg73": 1.54}, "gap_eV": {"r²SCAN+rVV10": 1.28, "HSE06-D3(BJ)": 1.62}, "dipole_e_Å": 0.15, "other_bonds_since_the_reactants": "As6–Mg73 formed, and In9–As21, As11–Mg73 and In23–Mg73 parted"}, {"state": "intermediate 1", "is": "a minimum", "energy_eV": 0.75, "other_bonds_since_the_reactants": "As6–Mg73 formed, and As6–In9, In9–As21, As11–Mg73 and In23–Mg73 parted"}, {"state": "saddle 2", "is": "a saddle", "energy_eV": 0.87, "imaginary_wavenumber_per_cm": 48, "bonded_neighbours_Å": {"In9": "As5 2.57, In17 3.08, In8 3.55", "Mg73": "As21 2.57, As6 2.60, As5 2.62"}, "bader_charges_e": {"In9": 0.31, "Mg73": 1.55}, "gap_eV": {"r²SCAN+rVV10": 0.98, "HSE06-D3(BJ)": 1.32}, "dipole_e_Å": 0.08, "other_bonds_since_the_reactants": "As6–Mg73 formed, and As6–In9, In9–As21, As11–Mg73 and In23–Mg73 parted"}, {"state": "the path's end", "is": "a minimum", "energy_eV": -0.71, "bonded_neighbours_Å": {"In9": "As5 2.82, As4 2.99, In2 3.05", "Mg73": "As6 2.58, As21 2.59, As5 2.67"}, "bader_charges_e": {"In9": 0.49, "Mg73": 1.55}, "gap_eV": {"r²SCAN+rVV10": 1.56, "HSE06-D3(BJ)": 1.87}, "dipole_e_Å": 0.31, "other_bonds_since_the_reactants": "In2–In9, As4–In9, As5–In17 and As6–Mg73 formed, and As6–In9, In9–In17, In9–As21, As11–Mg73 and In23–Mg73 parted"}]}, "structures": {"about": "Positions in Å of the reacting groups and the atoms that hold them, with the vacuum along +z. The slab is periodic in its plane, so two bonded atoms may be printed a cell apart. The minima and saddles are r²SCAN+rVV10's.", "the path's start": "In2 4.20 -0.48 15.49; As4 2.10 4.30 16.33; As5 6.33 5.84 17.64; As6 10.55 4.19 16.29; In8 4.26 5.80 16.03; In9 8.03 5.06 15.71; As11 6.49 -1.69 15.99; In17 6.69 3.17 14.02; As21 8.47 7.39 14.06; In23 6.42 9.06 13.64; Mg73 6.96 7.99 16.50", "saddle 1": "In2 4.30 -0.61 15.56; As4 2.10 4.40 16.36; As5 6.42 5.99 17.57; As6 10.36 4.42 16.30; In8 4.27 5.97 16.02; In9 7.52 4.34 15.92; As11 6.47 -1.91 16.23; In17 6.57 2.79 13.81; As21 8.57 7.55 13.83; In23 6.45 9.07 13.82; Mg73 8.47 7.06 16.32", "saddle 2": "In2 4.31 -0.56 15.57; As4 2.22 4.27 16.29; As5 6.41 5.62 17.13; As6 10.72 4.23 16.35; In8 4.24 5.83 15.76; In9 6.31 3.09 16.69; As11 6.45 -1.84 16.29; In17 6.45 2.60 13.66; As21 8.61 7.50 13.94; In23 6.50 9.04 13.95; Mg73 8.71 5.81 15.87", "the path's end": "In2 4.29 -0.43 15.73; As4 2.24 4.29 16.17; As5 6.32 4.27 16.19; As6 10.75 4.10 16.37; In8 4.29 5.69 15.42; In9 4.39 2.37 16.95; As11 6.45 -1.80 16.29; In17 6.43 2.95 13.86; As21 8.58 7.42 14.02; In23 6.53 9.07 13.97; Mg73 8.66 5.46 15.71"}, "run_times": ["relaxations with the learned potential PET-MAD and D3(BJ), 5 runs (73 atoms): 62 to 107 s each on 8 vCPUs (AMD EPYC).", "r²SCAN+rVV10 relaxation in our DFT code, with the learned potential PET-MAD choosing the steps, 3 runs (73 atoms): 91 to 448 s each on 16 vCPUs (AMD EPYC, AMD EPYC 9755).", "r²SCAN+rVV10 single point in our DFT code, with a search for lower electronic states, 8 runs (73 atoms): 176 to 1,251 s each on 16 vCPUs (AMD EPYC, Intel Xeon).", "search for the step's paths with the learned potential PET-MAD and D3(BJ) (73 atoms): 3,321 s on 16 vCPUs (AMD EPYC).", "r²SCAN+rVV10 search for saddles and their ends in our DFT code, with the learned potential PET-MAD choosing the steps (73 atoms): 10,903 s on 16 vCPUs (AMD EPYC).", "rev-vdW-DF2 single point in our DFT code, with a search for lower electronic states (73 atoms): 449 s on 16 vCPUs (Intel Xeon).", "RPBE single point in our DFT code, with a search for lower electronic states (73 atoms): 170 s on 16 vCPUs (AMD EPYC).", "HSE06-D3(BJ) single point in our DFT code, with a search for lower electronic states (73 atoms): 1,132 s on 16 vCPUs (AMD EPYC).", "r²SCAN+rVV10 single point in our DFT code, with a search for lower electronic states (73 atoms): 152 s on 32 vCPUs (AMD EPYC).", "rev-vdW-DF2 single points on 3 structures in our DFT code, with a search for lower electronic states (73 atoms): 860 s on 16 vCPUs (AMD EPYC).", "RPBE single points on 3 structures in our DFT code, with a search for lower electronic states (73 atoms): 763 s on 16 vCPUs (Intel Xeon).", "HSE06-D3(BJ) single points on 3 structures in our DFT code, with a search for lower electronic states (73 atoms): 3,001 s on 16 vCPUs (AMD EPYC).", "r²SCAN+rVV10 single points on 3 structures in our DFT code, with a search for lower electronic states (73 atoms): 477 s on 32 vCPUs (AMD EPYC).", "r²SCAN+rVV10 force constants by finite differences in our DFT code, 4 runs (73 atoms): 649 to 1,892 s each on 16 vCPUs (AMD EPYC, Intel Xeon, Intel Xeon 6975P-C)."]}